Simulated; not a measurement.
{"series": "Ions by the loss of X from Cu(py)X, in the gas", "what_changes": "the ligand X", "about": "These values are gathered from the members' own records, and the series may have further members that aren't given here. A pair of members is compared in the methods that have both. The methods disagree on it if two put it in opposite orders, each by more than any stated margin, and it's otherwise too close to tell if one is within that margin. Signs are counted likewise. A percentage is null where the mean size is within the margin. Agreement between methods doesn't show that they're right.", "quantities": [{"quantity": "the threshold at 0 K of dissociative attachment, with the electron on what is lost, in eV", "methods_and_checks": ["A threshold is the least energy that an electron has to bring for the parts at rest, with no barrier or resonance calculated, and a negative one means that the step gives out energy. Single points in PySCF, in a triple-zeta basis with diffuse functions (quadruple zeta for CCSD(T)), on ωB97X-D3(BJ) structures, with a shared spin–orbit shift and, unless the value is vertical, zero-point energy. A member may never have been made. Each ion has the lowest form that any start reached. Other isomers weren't searched for, and may lie lower. Thresholds of attachment aren't checked against measurements."], "members": [{"member": "e⁻ + CuCp(py) → Cu(py) + Cp⁻ (X = Cp)", "ωB97M-V": 1.55, "PBE0-D3(BJ)": 1.46, "r²SCAN-D4": 1.62, "B2GP-PLYP-D3(BJ)": 1.6}, {"member": "e⁻ + CuCl(py) → Cu(py) + Cl⁻ (X = Cl)", "ωB97M-V": 1.48, "PBE0-D3(BJ)": 1.44, "r²SCAN-D4": 1.52, "B2GP-PLYP-D3(BJ)": 1.55, "CCSD(T)": 1.61}, {"member": "e⁻ + Cu(acac)(py) → Cu(py) + acac⁻ (X = acac, acetylacetonato)", "ωB97M-V": 1.42, "PBE0-D3(BJ)": 1.32, "r²SCAN-D4": 1.45, "B2GP-PLYP-D3(BJ)": 1.52}], "agreement": {"margin": 0.05, "all methods": {"on_each_member's_sign": {"agree": 3, "disagree": 0}, "on_each_pair's_order": {"agree": 1, "disagree": 0, "too_close_to_tell": 2}}, "PBE0-D3(BJ) against ωB97M-V": {"on_each_member's_sign": {"agree": 3, "disagree": 0}, "on_each_pair's_order": {"agree": 2, "disagree": 0, "too_close_to_tell": 1}, "mean_difference": -0.0767, "mean_absolute_difference_as_percent_of_the_mean_size": 5.2, "mean_absolute_difference_in_changes_between_members_as_percent_of_their_mean_size": 46.2}, "r²SCAN-D4 against ωB97M-V": {"on_each_member's_sign": {"agree": 3, "disagree": 0}, "on_each_pair's_order": {"agree": 3, "disagree": 0}, "mean_difference": 0.0467, "mean_absolute_difference_as_percent_of_the_mean_size": 3.1, "mean_absolute_difference_in_changes_between_members_as_percent_of_their_mean_size": 30.8}, "B2GP-PLYP-D3(BJ) against ωB97M-V": {"on_each_member's_sign": {"agree": 3, "disagree": 0}, "on_each_pair's_order": {"agree": 1, "disagree": 0, "too_close_to_tell": 2}, "mean_difference": 0.0733, "mean_absolute_difference_as_percent_of_the_mean_size": 4.9, "mean_absolute_difference_in_changes_between_members_as_percent_of_their_mean_size": 38.5}}}, {"quantity": "the threshold at 0 K of dissociative ionisation, in eV", "methods_and_checks": ["A threshold is the least energy that an electron has to bring for the parts at rest, with no barrier or resonance calculated, and a negative one means that the step gives out energy. Single points in PySCF, in a triple-zeta basis with diffuse functions (quadruple zeta for CCSD(T)), on ωB97X-D3(BJ) structures, with a shared spin–orbit shift and, unless the value is vertical, zero-point energy. A member may never have been made. Each ion has the lowest form that any start reached. Other isomers weren't searched for, and may lie lower. The check that follows covers only the members that are marked as within it. On 16 measured thresholds of dissociative ionisation (of halomethanes, three hydrides and three carbonyls), ωB97M-V is off by a mean of 0.25 eV (2.1%), which passes the limit of 3% that was set beforehand, as do its trends."], "members": [{"member": "e⁻ + CuCp(py) → Cu(py)⁺ + Cp + 2 e⁻ (X = Cp)", "ωB97M-V": 8.64, "PBE0-D3(BJ)": 8.66, "r²SCAN-D4": 9.02, "B2GP-PLYP-D3(BJ)": 8.82}, {"member": "e⁻ + CuCl(py) → Cu(py)⁺ + Cl + 2 e⁻ (X = Cl)", "ωB97M-V": 10.38, "PBE0-D3(BJ)": 10.43, "r²SCAN-D4": 10.8, "B2GP-PLYP-D3(BJ)": 10.44, "CCSD(T)": 10.5}, {"member": "e⁻ + Cu(acac)(py) → Cu(py)⁺ + acac + 2 e⁻ (X = acac, acetylacetonato)", "ωB97M-V": 9.45, "PBE0-D3(BJ)": 9.48, "r²SCAN-D4": 9.86, "B2GP-PLYP-D3(BJ)": 9.7}], "agreement": {"margin": 0.05, "all methods": {"on_each_member's_sign": {"agree": 3, "disagree": 0}, "on_each_pair's_order": {"agree": 3, "disagree": 0}}, "PBE0-D3(BJ) against ωB97M-V": {"on_each_member's_sign": {"agree": 3, "disagree": 0}, "on_each_pair's_order": {"agree": 3, "disagree": 0}, "mean_difference": 0.0333, "mean_absolute_difference_as_percent_of_the_mean_size": 0.4, "mean_absolute_difference_in_changes_between_members_as_percent_of_their_mean_size": 1.7}, "r²SCAN-D4 against ωB97M-V": {"on_each_member's_sign": {"agree": 3, "disagree": 0}, "on_each_pair's_order": {"agree": 3, "disagree": 0}, "mean_difference": 0.403, "mean_absolute_difference_as_percent_of_the_mean_size": 4.3, "mean_absolute_difference_in_changes_between_members_as_percent_of_their_mean_size": 2.3}, "B2GP-PLYP-D3(BJ) against ωB97M-V": {"on_each_member's_sign": {"agree": 3, "disagree": 0}, "on_each_pair's_order": {"agree": 3, "disagree": 0}, "mean_difference": 0.163, "mean_absolute_difference_as_percent_of_the_mean_size": 1.7, "mean_absolute_difference_in_changes_between_members_as_percent_of_their_mean_size": 10.9}}}, {"quantity": "the threshold at 0 K of dissociative attachment, with the electron on what remains, in eV", "methods_and_checks": ["A threshold is the least energy that an electron has to bring for the parts at rest, with no barrier or resonance calculated, and a negative one means that the step gives out energy. Single points in PySCF, in a triple-zeta basis with diffuse functions (quadruple zeta for CCSD(T)), on ωB97X-D3(BJ) structures, with a shared spin–orbit shift and, unless the value is vertical, zero-point energy. A member may never have been made. Each ion has the lowest form that any start reached. Other isomers weren't searched for, and may lie lower. Thresholds of attachment aren't checked against measurements."], "members": [{"member": "e⁻ + CuCp(py) → Cu(py)⁻ (as loosely held pieces) + Cp (X = Cp)", "note": "Cu(py)⁻ has 1 stretched or broken Cu–N bond (6.33 Å). Without the long bond, its pieces are Cu (Hirshfeld charge -0.82) and C5H5N (Hirshfeld charge -0.18). So this value isn't comparable with an intact ion's.", "ωB97M-V": 2.47, "PBE0-D3(BJ)": 2.33, "r²SCAN-D4": 2.56, "B2GP-PLYP-D3(BJ)": 2.65}, {"member": "e⁻ + CuCl(py) → Cu(py)⁻ (as loosely held pieces) + Cl (X = Cl)", "note": "Cu(py)⁻ has 1 stretched or broken Cu–N bond (6.33 Å). Without the long bond, its pieces are Cu (Hirshfeld charge -0.82) and C5H5N (Hirshfeld charge -0.18). So this value isn't comparable with an intact ion's.", "ωB97M-V": 4.2, "PBE0-D3(BJ)": 4.1, "r²SCAN-D4": 4.35, "B2GP-PLYP-D3(BJ)": 4.27, "CCSD(T)": 4.26}, {"member": "e⁻ + Cu(acac)(py) → Cu(py)⁻ (as loosely held pieces) + acac (X = acac, acetylacetonato)", "note": "Cu(py)⁻ has 1 stretched or broken Cu–N bond (6.33 Å). Without the long bond, its pieces are Cu (Hirshfeld charge -0.82) and C5H5N (Hirshfeld charge -0.18). So this value isn't comparable with an intact ion's.", "ωB97M-V": 3.28, "PBE0-D3(BJ)": 3.15, "r²SCAN-D4": 3.41, "B2GP-PLYP-D3(BJ)": 3.54}], "agreement": {"margin": 0.05, "all methods": {"on_each_member's_sign": {"agree": 3, "disagree": 0}, "on_each_pair's_order": {"agree": 3, "disagree": 0}}, "PBE0-D3(BJ) against ωB97M-V": {"on_each_member's_sign": {"agree": 3, "disagree": 0}, "on_each_pair's_order": {"agree": 3, "disagree": 0}, "mean_difference": -0.123, "mean_absolute_difference_as_percent_of_the_mean_size": 3.7, "mean_absolute_difference_in_changes_between_members_as_percent_of_their_mean_size": 2.3}, "r²SCAN-D4 against ωB97M-V": {"on_each_member's_sign": {"agree": 3, "disagree": 0}, "on_each_pair's_order": {"agree": 3, "disagree": 0}, "mean_difference": 0.123, "mean_absolute_difference_as_percent_of_the_mean_size": 3.7, "mean_absolute_difference_in_changes_between_members_as_percent_of_their_mean_size": 3.5}, "B2GP-PLYP-D3(BJ) against ωB97M-V": {"on_each_member's_sign": {"agree": 3, "disagree": 0}, "on_each_pair's_order": {"agree": 3, "disagree": 0}, "mean_difference": 0.17, "mean_absolute_difference_as_percent_of_the_mean_size": 5.1, "mean_absolute_difference_in_changes_between_members_as_percent_of_their_mean_size": 11.0}}}]}